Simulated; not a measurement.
{"formula": "Ni6IrCu", "space_group": "P4/mmm", "property": "magnetic ground state among collinear orders", "method": {"name": "r²SCAN", "program": "dft", "known_error": "On metals of V to Ni other than oxides and halides in our tests, it told rightly whether a magnet has a net moment or is an antiferromagnet in 82 of 96, made strong magnets' net moments 14% too large on average, and gave moments to 13 of 22 that have no magnetic order. Its competing phases and elements may have used any of our builds. Put on one zero, their energies agreed within 0.13 meV per atom in nine of ten, but about one magnetic run in fifty ended in another state."}, "notes": ["The moments are spins alone, and a site's is that within a sphere whose radius is about 0.4 of its atom's shortest bond.", "A label such as Ni1 counts that element's sites, in the structure's order.", "The values with spin–orbit coupling rest on a further run, with no atom moved and the spins started along c. All the others leave it out.", "Moments that are too large can reverse the polarisation's sign, as they do in iron.", "In our tests r²SCAN made most magnetic metals' net moments too large, a few by over half. A weak moment can be several times too large, and even a large one may not be real.", "The magnetic orders were compared without spin–orbit coupling, which is strong on Ir, and can change which is lowest."], "caution": "Some of these results are doubtful; see the notes after them.", "values": {"magnetic_order": "ferromagnetic", "kind_of_order_is_decided_in_this_method": true, "net_moment_μB_per_formula_unit": 5.09, "magnetisation_T": 0.66, "site_moments_μB": {"Ni1": 0.75, "Ni2": 0.75, "Ni3": 0.79, "Ir": 0.83}, "spin_polarisation_at_fermi_level_percent": -56, "with_spin_orbit": {"sizes_of_spin_moments_μB": {"Ni": 0.8, "Ir": 0.85}, "net_spin_moment_μB_per_formula_unit": 5.25}, "without_it_on_the_same_k_points": {"sizes_of_spin_moments_μB": {"Ni": 0.83, "Ir": 0.9}, "net_spin_moment_μB_per_formula_unit": 5.47}, "list_of_orders": [{"order": "parallel spins", "energy_meV_per_magnetic_atom": 0}, {"order": "no moments", "energy_meV_per_magnetic_atom": 61}]}, "structure": {"cell": {"a": 3.564, "c": 7.044}, "sites": [["Ni", "1a", 0, 0, 0], ["Ni", "1b", 0, 0, 0.5], ["Ni", "4i", 0, 0.5, 0.255], ["Ir", "1c", 0.5, 0.5, 0], ["Cu", "1d", 0.5, 0.5, 0.5]], "relaxed_in": "r²SCAN", "starting_structure": "a calculated one from the Alexandria database"}, "ground_state": {"method": "r²SCAN", "program": "dft", "energy_above_hull_meV_per_atom": 27}, "notes_on_the_results": {"notes": ["By their coarse meshes of k-points, the list's energies can be several meV off.", "The polarisation is averaged over about 0.1 eV, and is negative since it favours the minority spin.", "This is the lowest state found from ten collinear starts. The list's distances and energies, per Ni or Ir atom, are from rougher runs with fewer k-points, on the structure relaxed from parallel spins. With the two compared states relaxed and with the full k-points, the best other state lies 56 meV per Ni or Ir atom higher."]}}